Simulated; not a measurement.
{"material": "amorphous Ba₀.₈Ti₀.₂O₁.₂ on 4H-SiC", "family": "amorphous insulators on GaN and silicon carbide", "design": {"channel": "4H-SiC", "host": "Ba", "guest": "Ti", "share": 0.2, "nitrogen": 0}, "what": "one cell of amorphous Ba₀.₈Ti₀.₂O₁.₂", "formula": "Ba32Ti8O48", "method": "Quenched from the melt with the learned potential PET-MAD, which also gave the vibrations, and relaxed with its cell in r²SCAN (our DFT code). The gap with vibrations is from one snapshot, so its difference from the gap at rest is noisy. A gap is at Γ. It passes over one filled level for every 20 anions, and up to as many empty ones that are spread over fewer than ten atoms. The optical permittivity is from r²SCAN in VASP.", "check_against_measurements": {"summary": "Barriers for holes were compared with 18 photoemission values from three groups, mostly of simple oxides on GaN. A change of insulator within one group's values was 0.63 eV off, against 1.03 eV for predicting no change, but among the metal oxides alone it was hardly better than predicting no change. Barriers for electrons failed the same check (1.6 eV off, no better than no change), and oxynitrides, the interface's own dipole and the other properties are unchecked.", "properties": {"barrier for holes": {"bar": "missed, with an error in a change of 0.63 eV, where 0.5 was allowed and predicting no change gives 1.03", "least_change_taken_as_resolved": "0.65 eV"}}, "failed": {"barrier for electrons": "an error in a change of 1.63 eV, against a bar of 0.50 and 1.60 for predicting no change"}}, "known_limit": "Against 12 measured cases on GaN and SiC, ten of this method's conduction edges were within about 0.8 eV, as often high as low. MgO's was about 3 eV too low, and that of an oxide of Al and Ti 1.5 eV too high. So a change in the barrier for electrons between insulators was no better than predicting none.", "caveats": ["By our own rule, a cell is partly crystallised if its cations' strongest Bragg peak is over half a perfect crystal's. Glassy ones have 0.15 to 0.4 of it, and some lie between.", "The hybrid's gaps of these glasses can miss those of real films by about 2 eV either way. Silica's is 9.9 eV against a measured 8.9 (Afanas'ev and Stesmans, 2000), and MgO's barriers on GaN are 2.3 eV for holes and 0.1 for electrons, against a measured 1.2 and 2.8 (Supardan and colleagues, 2019)."], "quench_ps": 13.8, "partly_crystallised": false, "density_g_cm3": 5.002, "optical_permittivity_zz": 3.557, "gap_ev": {"r2scan": 3.026, "hse06": 3.921, "dielectric_dependent_pbe0": 4.903, "dielectric_dependent_pbe0_with_vibrations": 4.793}, "cations": {"Ba": {"anions_around": 5.375, "median_bond_angstrom": 2.711}, "Ti": {"anions_around": 4.125, "median_bond_angstrom": 1.822}}, "largest_force_left_ev_angstrom": 0.04, "structure_from_learned_potential": {"lattice_angstrom": [[12.326, 0.0, 0.0], [0.0, 12.326, 0.0], [0.0, 0.0, 12.326]], "sites_fractional": [["Ba", 0.074, 0.1566, 0.1018], ["O", 0.4441, 0.1613, 0.1035], ["O", 0.8221, 0.1567, 0.4962], ["Ba", 0.1469, 0.4362, 0.9364], ["O", 0.404, 0.3667, 0.2521], ["Ti", 0.8746, 0.0393, 0.5688], ["Ba", 0.6482, 0.4802, 0.969], ["O", 0.6729, 0.2755, 0.8901], ["Ba", 0.5735, 0.8541, 0.1567], ["O", 0.7104, 0.9976, 0.209], ["O", 0.6028, 0.1207, 0.6036], ["O", 0.8346, 0.926, 0.4847], ["Ba", 0.6614, 0.0598, 0.8194], ["Ba", 0.5173, 0.3, 0.7619], ["O", 0.2531, 0.3078, 0.0737], ["O", 0.4297, 0.9688, 0.2615], ["O", 0.5419, 0.503, 0.7883], ["Ba", 0.9067, 0.4493, 0.1694], ["Ba", 0.2005, 0.8211, 0.965], ["O", 0.3091, 0.0789, 0.538], ["O", 0.6382, 0.2133, 0.3913], ["Ba", 0.001, 0.0257, 0.829], ["Ba", 0.1181, 0.8499, 0.6307], ["O", 0.0039, 0.843, 0.9294], ["Ti", 0.5376, 0.7181, 0.4721], ["O", 0.6797, 0.8874, 0.9672], ["O", 0.8089, 0.4321, 0.4076], ["Ba", 0.4206, 0.9667, 0.6644], ["O", 0.8813, 0.1133, 0.9835], ["O", 0.5539, 0.8149, 0.783], ["O", 0.0298, 0.5298, 0.5001], ["Ba", 0.7378, 0.8071, 0.646], ["O", 0.6615, 0.6446, 0.5119], ["O", 0.9275, 0.7119, 0.6113], ["Ba", 0.3718, 0.5885, 0.0896], ["O", 0.128, 0.5162, 0.1318], ["O", 0.1423, 0.6336, 0.6802], ["Ba", 0.1867, 0.3709, 0.2869], ["O", 0.5693, 0.3469, 0.5519], ["Ba", 0.863, 0.9346, 0.0726], ["O", 0.4081, 0.6735, 0.5303], ["O", 0.4651, 0.3964, 0.0299], ["O", 0.2103, 0.5934, 0.3307], ["Ba", 0.8351, 0.1732, 0.2876], ["Ba", 0.9372, 0.3416, 0.5272], ["O", 0.9798, 0.663, 0.2463], ["O", 0.2083, 0.7423, 0.1628], ["O", 0.1096, 0.2303, 0.8511], ["Ba", 0.6979, 0.4984, 0.6567], ["Ti", 0.6715, 0.2345, 0.5439], ["O", 0.2761, 0.1552, 0.2664], ["Ba", 0.6158, 0.4132, 0.3324], ["Ti", 0.3924, 0.3076, 0.1184], ["Ba", 0.6601, 0.1906, 0.074], ["O", 0.4604, 0.1058, 0.8088], ["Ba", 0.1819, 0.1882, 0.6559], ["O", 0.0068, 0.2841, 0.2449], ["Ti", 0.3538, 0.0655, 0.182], ["O", 0.9237, 0.4623, 0.9666], ["O", 0.5261, 0.7278, 0.3247], ["Ba", 0.8527, 0.6193, 0.4135], ["Ba", 0.6271, 0.0025, 0.4], ["Ti", 0.6281, 0.7668, 0.8997], ["O", 0.1463, 0.8736, 0.4332], ["Ba", 0.9721, 0.8595, 0.3359], ["O", 0.2758, 0.6151, 0.9252], ["Ba", 0.8798, 0.3014, 0.8469], ["Ba", 0.3109, 0.7964, 0.3446], ["Ti", 0.0099, 0.5904, 0.6308], ["O", 0.2151, 0.9641, 0.7853], ["Ba", 0.4082, 0.2249, 0.4407], ["O", 0.9344, 0.4906, 0.7098], ["O", 0.736, 0.6784, 0.8467], ["O", 0.2242, 0.3222, 0.502], ["O", 0.5423, 0.6934, 0.9976], ["O", 0.5615, 0.8522, 0.5271], ["Ba", 0.1432, 0.0765, 0.4018], ["O", 0.8267, 0.0017, 0.7031], ["O", 0.7647, 0.3005, 0.6472], ["O", 0.2653, 0.0042, 0.0833], ["Ba", 0.2952, 0.1203, 0.9127], ["Ba", 0.9333, 0.6494, 0.8802], ["Ba", 0.2499, 0.5289, 0.5218], ["O", 0.9896, 0.0259, 0.2363], ["Ti", 0.1245, 0.6339, 0.2172], ["O", 0.0208, 0.0595, 0.5889], ["O", 0.7174, 0.3585, 0.1593], ["Ba", 0.4101, 0.646, 0.771]]}, "structure_after_r2scan": {"lattice_angstrom": [[11.829, 0.058, -0.285], [0.058, 12.295, -0.013], [-0.285, -0.013, 12.664]], "sites_fractional": [["Ba", 0.0711, 0.1507, 0.1018], ["O", 0.455, 0.1662, 0.1127], ["O", 0.8302, 0.1195, 0.4697], ["Ba", 0.1776, 0.4331, 0.9333], ["O", 0.4114, 0.4053, 0.2078], ["Ti", 0.8824, 0.0257, 0.5724], ["Ba", 0.6406, 0.501, 0.9647], ["O", 0.6626, 0.2807, 0.851], ["Ba", 0.5699, 0.8528, 0.1719], ["O", 0.7365, 0.9517, 0.2408], ["O", 0.6078, 0.1161, 0.5862], ["O", 0.8716, 0.8892, 0.5188], ["Ba", 0.6436, 0.0779, 0.7853], ["Ba", 0.4817, 0.3335, 0.7627], ["O", 0.2477, 0.2915, 0.0779], ["O", 0.4386, 0.9797, 0.2757], ["O", 0.5533, 0.5289, 0.778], ["Ba", 0.8924, 0.4455, 0.1694], ["Ba", 0.2113, 0.8254, 0.9751], ["O", 0.2991, 0.0584, 0.523], ["O", 0.6399, 0.2248, 0.3917], ["Ba", 0.0089, 0.0267, 0.828], ["Ba", 0.0995, 0.8404, 0.6193], ["O", 0.0102, 0.8557, 0.9465], ["Ti", 0.5445, 0.7129, 0.4748], ["O", 0.6346, 0.9379, 0.9809], ["O", 0.8257, 0.45, 0.3704], ["Ba", 0.4029, 0.9512, 0.6587], ["O", 0.8734, 0.129, 0.9827], ["O", 0.5475, 0.8335, 0.7858], ["O", 0.0228, 0.5071, 0.5479], ["Ba", 0.7425, 0.7989, 0.6708], ["O", 0.6752, 0.6386, 0.5186], ["O", 0.935, 0.6794, 0.6824], ["Ba", 0.3762, 0.5989, 0.101], ["O", 0.1157, 0.5156, 0.1226], ["O", 0.1802, 0.6324, 0.6746], ["Ba", 0.1959, 0.3657, 0.2742], ["O", 0.5691, 0.3453, 0.5622], ["Ba", 0.8513, 0.9355, 0.0513], ["O", 0.4091, 0.6722, 0.524], ["O", 0.4357, 0.3763, 0.9782], ["O", 0.1814, 0.5806, 0.3334], ["Ba", 0.8173, 0.1599, 0.2686], ["Ba", 0.9567, 0.3235, 0.4742], ["O", 0.9635, 0.6649, 0.2339], ["O", 0.2134, 0.7326, 0.1693], ["O", 0.1207, 0.2121, 0.8528], ["Ba", 0.7046, 0.4867, 0.6529], ["Ti", 0.6745, 0.2368, 0.5367], ["O", 0.2759, 0.157, 0.2751], ["Ba", 0.6164, 0.4185, 0.3215], ["Ti", 0.3965, 0.3112, 0.0979], ["Ba", 0.6635, 0.1995, 0.0312], ["O", 0.4214, 0.1337, 0.7606], ["Ba", 0.2003, 0.1824, 0.6584], ["O", 0.0017, 0.2764, 0.258], ["Ti", 0.3601, 0.0748, 0.1911], ["O", 0.8485, 0.472, 0.9612], ["O", 0.5269, 0.7234, 0.331], ["Ba", 0.8819, 0.6236, 0.4358], ["Ba", 0.629, 0.9951, 0.4121], ["Ti", 0.6135, 0.8071, 0.9151], ["O", 0.1243, 0.8625, 0.4278], ["Ba", 0.9337, 0.8638, 0.3161], ["O", 0.2765, 0.6194, 0.9322], ["Ba", 0.8876, 0.309, 0.8426], ["Ba", 0.3024, 0.8037, 0.3509], ["Ti", 0.0408, 0.5709, 0.677], ["O", 0.2203, 0.9473, 0.7873], ["Ba", 0.4064, 0.2071, 0.451], ["O", 0.0225, 0.4804, 0.7866], ["O", 0.7509, 0.7491, 0.8919], ["O", 0.2222, 0.3127, 0.4934], ["O", 0.5348, 0.7154, 0.001], ["O", 0.5672, 0.8467, 0.5325], ["Ba", 0.1251, 0.0707, 0.3975], ["O", 0.8236, 0.0051, 0.7024], ["O", 0.7972, 0.2985, 0.6116], ["O", 0.2708, 0.0068, 0.094], ["Ba", 0.3039, 0.1095, 0.9138], ["Ba", 0.9402, 0.6519, 0.9107], ["Ba", 0.2531, 0.5223, 0.5145], ["O", 0.9858, 0.0232, 0.2231], ["Ti", 0.1125, 0.6308, 0.2123], ["O", 0.0304, 0.0565, 0.6019], ["O", 0.6972, 0.3519, 0.1506], ["Ba", 0.3964, 0.6632, 0.7739]]}, "run_times": ["r²SCAN and HSE06 on the channel's crystal in our DFT code (8 atoms): 8 s on 16 vCPUs (Intel Xeon).", "melt, quench and vibrations of the glass with PET-MAD, 6 runs (88 atoms): 567 to 1,671 s each on 4 vCPUs (AMD EPYC, Intel Xeon).", "r²SCAN relaxation of the glass in our DFT code, 6 runs (88 atoms): 471 to 1,022 s each on 16 vCPUs (Intel Xeon).", "levels of the glass in our DFT code, once with HSE06 and twice with dielectric-dependent PBE0, 6 runs (88 atoms): 453 to 738 s each on 16 vCPUs (Intel Xeon).", "melt and quench of the insulator on the channel with PET-MAD, 10 runs (268 atoms): 970 to 1,612 s each on 16 vCPUs (AMD EPYC).", "r²SCAN relaxation of the stack in our DFT code, 10 runs (364 atoms): 248 to 932 s each on 16 vCPUs (AMD EPYC, Intel Xeon)."]}